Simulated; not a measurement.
{"series": "Selective deposition: AlMe₃ [trimethylaluminium] on each surface", "what_changes": "the surface", "about": "These values are gathered from the members' own records, and the series may have further members that aren't given here. A pair of members is compared in the methods that have both. The methods disagree on it if two put it in opposite orders, each by more than any stated margin, and it's otherwise too close to tell if one is within that margin. Signs are counted likewise. A percentage is null where the mean size is within the margin. Agreement between methods doesn't show that they're right.", "quantities": [{"quantity": "the whole molecule's adsorption energy, in eV", "methods_and_checks": ["Plane-wave PAW DFT on slabs in the DFT code. Learned potentials proposed the structures, r²SCAN+rVV10 converged them, and any other method is a single point on those. Energies have no zero-point terms. The fastest of the searched reactions is taken for each member, by transition-state theory at 250 °C and 10 Pa, so its sort can change along the series. No rate can exceed the gas's collisions with a site. A star marks what is bound to the surface, and an amorphous face is one small patch, whose sites may not be typical. A product can fall back until its by-product leaves, or until a further step uses it up, which is assumed to take a second. An H atom that splits off an arriving molecule on a metal is assumed not to return. This method's transition states missed our check against measurements: r²SCAN+rVV10 put 18 of 19, mostly of small molecules on silicon and metals, lower against the gas than experiments do, and was off by 0.38 eV on average (76% of their mean size, or 3.7 decades in a rate at 250 °C), and rev-vdW-DF2 by 0.30 eV (59%). A second check judged r²SCAN+rVV10's mean errors by pass marks that we fixed beforehand. Its measurements are mostly of small molecules, and its desorptions mostly of weakly bound ones, near 200 K. The 55 free-energy barriers to desorption from metals were 22% off, mostly too high, which passes, but is no better than guessing one value for all (rev-vdW-DF2 was 30% off, mostly too low, and misses). Without Au and Ag r²SCAN+rVV10's error is 32%, which would miss. The 31 on bare oxides and graphite were 18% off, which passes (rev-vdW-DF2 was 29% off, and misses). The 20 prefactors of desorption were 1.5 decades off, mostly too high, which only just passes, but is no better than guessing one value for all. The 16 free-energy barriers to a first reaction on metals were 26% off, mostly too low, which misses (rev-vdW-DF2 was 26% off, mostly too low, and misses). The 14 free-energy barriers to a layer's decomposition on metals were 51% off, mostly too high, which misses, and is no better than guessing one value for all (rev-vdW-DF2 was 50% off, and misses). The worst was four times too high, in a perfect layer that left its fragments no free site, and 3 more layers gave no value. The 10 chances that a precursor reacts at a collision were 4.2 decades off, too high in 8, which misses, and is no better than guessing one value for all (rev-vdW-DF2 was 4.0 decades off, too high in 8, and misses). About half of those references are our estimates from the dose that saturates a face, whereas the calculation is for its best site. The 12 chances that H₂ or CH₄ reacts at a collision with a metal were 1.6 decades off, too high in 12, which passes (rev-vdW-DF2 was 1.0 decades off, too high in 10, and passes). The 43 full layers' densities were 27% off, which misses. On metals the outcome was right for 42 of 43 molecules that react on heating, and 18 of 27 that leave whole, which misses. Another 5 of its slowest cases hadn't ended. No rate was checked for a precursor of Mo, Ru or Hf, on a native oxide, or for any precursor on a layer. These are calculated steps on ideal slabs, and no forecast of whether or where a film grows, even where the methods agree. A rule that we built on such steps called 22 of 50 published cases of selective deposition rightly (44%), where always saying “no selectivity” gets 25."], "members": [{"member": "Cu₂O(100) with 5.6 bridging OH per nm² (a model of copper's native oxide)", "r²SCAN+rVV10": -1.43, "rev-vdW-DF2": -1.15, "optB88-vdW": -1.31, "HSE06-D3(BJ)": -1.5}, {"member": "TiN(111), with a full layer of O in the places of the next N, and H on one O in three", "note": "Our oxidised TiN ends in a closed, ordered layer, in which each O is bonded to three Ti, with no terminal OH or open Ti. In r²SCAN+rVV10 at 250 °C, eight inhibitors reacted 3 to 26 decades more slowly on it than on our amorphous TiO₂, so a real, disordered oxide on TiN may be far more reactive.", "r²SCAN+rVV10": -1.7, "rev-vdW-DF2": -1.46, "optB88-vdW": -1.61}, {"member": "a disordered RuO₂ layer on Ru(0001), with 3.8 OH per nm² (a model of ruthenium's native oxide)", "note": "The face has rearranged under the bound molecule, in that 1 of its Ru–O bonds parted. The binding includes that, and no barrier to it was searched for. In r²SCAN+rVV10 the sizes of the face's moments grow by 3 μB in all under the bound molecule, and the binding includes that change. The search for poses also met a reacted state (AlMe₃ → AlCH₃* + C₂H₆*) at about -5.7 eV in r²SCAN+rVV10, below the bound molecule and every product on the surface that is given. No path to it is given, so the molecule may be held more firmly than these values and rates suggest.", "r²SCAN+rVV10": -2.31, "rev-vdW-DF2": -1.74, "optB88-vdW": -1.88}, {"member": "amorphous Al₂O₃ with 7.2 OH per nm²", "note": "One of the face's protons moved to, or well towards, another atom under the bound molecule. The binding includes that, and no barrier to it was searched for.", "r²SCAN+rVV10": -1.9, "rev-vdW-DF2": -1.61, "optB88-vdW": -1.78, "HSE06-D3(BJ)": -1.93, "ωB97M-V": -1.89}, {"member": "amorphous HfO₂ with 6.7 OH per nm²", "r²SCAN+rVV10": -1.72, "rev-vdW-DF2": -1.37, "optB88-vdW": -1.59, "HSE06-D3(BJ)": -1.84, "ωB97M-V": -1.75}, {"member": "amorphous SiO₂ with 4.1 OH per nm²", "r²SCAN+rVV10": -1.15, "rev-vdW-DF2": -0.95, "optB88-vdW": -1.08, "HSE06-D3(BJ)": -1.1, "ωB97M-V": -1.09}, {"member": "amorphous Si₃N₄ with 4.3 NH₂ and 4.3 NH per nm²", "r²SCAN+rVV10": -1.66, "rev-vdW-DF2": -1.47, "optB88-vdW": -1.63, "HSE06-D3(BJ)": -1.79, "ωB97M-V": -1.66}, {"member": "bare Co(0001)", "note": "The bound molecule has a bond far longer than in the gas (Al–C, by 27%), so it's only loosely called whole. The search for poses also met a reacted state (AlMe₃ → AlCH₃* + CH₃* + CH₃*) at about -2.4 eV in r²SCAN+rVV10, below the bound molecule and every product on the surface that is given. No path to it is given, so the molecule may be held more firmly than these values and rates suggest.", "r²SCAN+rVV10": -1.56, "rev-vdW-DF2": -1.35, "optB88-vdW": -1.27}, {"member": "bare Cu(111)", "r²SCAN+rVV10": -1.1, "rev-vdW-DF2": -0.74, "optB88-vdW": -0.77}, {"member": "bare Mo(110)", "note": "The search for poses also met a reacted state (AlMe₃ → AlCH₃* + CH₃* + CH₃*) at about -3.4 eV in r²SCAN+rVV10, below the bound molecule and every product on the surface that is given. No path to it is given, so the molecule may be held more firmly than these values and rates suggest.", "r²SCAN+rVV10": -2.16, "rev-vdW-DF2": -1.85, "optB88-vdW": -1.76}, {"member": "bare Ru(0001)", "r²SCAN+rVV10": -2.29, "rev-vdW-DF2": -1.81, "optB88-vdW": -1.68}, {"member": "bare TiN(100)", "r²SCAN+rVV10": -2.16, "rev-vdW-DF2": -1.8, "optB88-vdW": -1.9}, {"member": "bare W(110)", "r²SCAN+rVV10": -2.26, "rev-vdW-DF2": -1.84, "optB88-vdW": -1.7}, {"member": "methylated amorphous SiO₂ (a model of SiOCH), with 2.8 Si–CH₃ and 1.4 OH per nm²", "r²SCAN+rVV10": -1.02, "rev-vdW-DF2": -0.86, "optB88-vdW": -1.03, "HSE06-D3(BJ)": -1.03, "ωB97M-V": -1.01}], "agreement": {"margin": 0.03, "all methods": {"on_each_member's_sign": {"agree": 14, "disagree": 0}, "on_each_pair's_order": {"agree": 72, "disagree": 14, "too_close_to_tell": 5}}, "rev-vdW-DF2 against r²SCAN+rVV10": {"on_each_member's_sign": {"agree": 14, "disagree": 0}, "on_each_pair's_order": {"agree": 77, "disagree": 6, "too_close_to_tell": 8}, "mean_difference": 0.316, "mean_absolute_difference_as_percent_of_the_mean_size": 18.1, "mean_absolute_difference_in_changes_between_members_as_percent_of_their_mean_size": 25.4}, "optB88-vdW against r²SCAN+rVV10": {"on_each_member's_sign": {"agree": 14, "disagree": 0}, "on_each_pair's_order": {"agree": 75, "disagree": 9, "too_close_to_tell": 7}, "mean_difference": 0.245, "mean_absolute_difference_as_percent_of_the_mean_size": 14.1, "mean_absolute_difference_in_changes_between_members_as_percent_of_their_mean_size": 43.1}, "HSE06-D3(BJ) against r²SCAN+rVV10": {"on_each_member's_sign": {"agree": 6, "disagree": 0}, "on_each_pair's_order": {"agree": 15, "disagree": 0}, "mean_difference": -0.0517, "mean_absolute_difference_as_percent_of_the_mean_size": 4.6, "mean_absolute_difference_in_changes_between_members_as_percent_of_their_mean_size": 20.0}, "ωB97M-V against r²SCAN+rVV10": {"on_each_member's_sign": {"agree": 5, "disagree": 0}, "on_each_pair's_order": {"agree": 10, "disagree": 0}, "mean_difference": 0.01, "mean_absolute_difference_as_percent_of_the_mean_size": 1.5, "mean_absolute_difference_in_changes_between_members_as_percent_of_their_mean_size": 8.2}}}, {"quantity": "the energy of the fastest reaction's top, from the reactants, in eV", "methods_and_checks": ["Plane-wave PAW DFT on slabs in the DFT code. Learned potentials proposed the structures, r²SCAN+rVV10 converged them, and any other method is a single point on those. Energies have no zero-point terms. The fastest of the searched reactions is taken for each member, by transition-state theory at 250 °C and 10 Pa, so its sort can change along the series. No rate can exceed the gas's collisions with a site. A star marks what is bound to the surface, and an amorphous face is one small patch, whose sites may not be typical. A product can fall back until its by-product leaves, or until a further step uses it up, which is assumed to take a second. An H atom that splits off an arriving molecule on a metal is assumed not to return. This method's transition states missed our check against measurements: r²SCAN+rVV10 put 18 of 19, mostly of small molecules on silicon and metals, lower against the gas than experiments do, and was off by 0.38 eV on average (76% of their mean size, or 3.7 decades in a rate at 250 °C), and rev-vdW-DF2 by 0.30 eV (59%). A second check judged r²SCAN+rVV10's mean errors by pass marks that we fixed beforehand. Its measurements are mostly of small molecules, and its desorptions mostly of weakly bound ones, near 200 K. The 55 free-energy barriers to desorption from metals were 22% off, mostly too high, which passes, but is no better than guessing one value for all (rev-vdW-DF2 was 30% off, mostly too low, and misses). Without Au and Ag r²SCAN+rVV10's error is 32%, which would miss. The 31 on bare oxides and graphite were 18% off, which passes (rev-vdW-DF2 was 29% off, and misses). The 20 prefactors of desorption were 1.5 decades off, mostly too high, which only just passes, but is no better than guessing one value for all. The 16 free-energy barriers to a first reaction on metals were 26% off, mostly too low, which misses (rev-vdW-DF2 was 26% off, mostly too low, and misses). The 14 free-energy barriers to a layer's decomposition on metals were 51% off, mostly too high, which misses, and is no better than guessing one value for all (rev-vdW-DF2 was 50% off, and misses). The worst was four times too high, in a perfect layer that left its fragments no free site, and 3 more layers gave no value. The 10 chances that a precursor reacts at a collision were 4.2 decades off, too high in 8, which misses, and is no better than guessing one value for all (rev-vdW-DF2 was 4.0 decades off, too high in 8, and misses). About half of those references are our estimates from the dose that saturates a face, whereas the calculation is for its best site. The 12 chances that H₂ or CH₄ reacts at a collision with a metal were 1.6 decades off, too high in 12, which passes (rev-vdW-DF2 was 1.0 decades off, too high in 10, and passes). The 43 full layers' densities were 27% off, which misses. On metals the outcome was right for 42 of 43 molecules that react on heating, and 18 of 27 that leave whole, which misses. Another 5 of its slowest cases hadn't ended. No rate was checked for a precursor of Mo, Ru or Hf, on a native oxide, or for any precursor on a layer. These are calculated steps on ideal slabs, and no forecast of whether or where a film grows, even where the methods agree. A rule that we built on such steps called 22 of 50 published cases of selective deposition rightly (44%), where always saying “no selectivity” gets 25."], "members": [{"member": "Cu₂O(100) with 5.6 bridging OH per nm² (a model of copper's native oxide)", "note": "O–H* + AlMe₃ → O–AlMe₂* + CH₄.", "r²SCAN+rVV10": -0.91, "rev-vdW-DF2": -0.7, "optB88-vdW": -0.83, "HSE06-D3(BJ)": -0.98}, {"member": "TiN(111), with a full layer of O in the places of the next N, and H on one O in three", "note": "O–H* + AlMe₃ → O–AlMe₂* + CH₄. Our oxidised TiN ends in a closed, ordered layer, in which each O is bonded to three Ti, with no terminal OH or open Ti. In r²SCAN+rVV10 at 250 °C, eight inhibitors reacted 3 to 26 decades more slowly on it than on our amorphous TiO₂, so a real, disordered oxide on TiN may be far more reactive.", "r²SCAN+rVV10": -1.49, "rev-vdW-DF2": -1.28, "optB88-vdW": -1.41}, {"member": "a disordered RuO₂ layer on Ru(0001), with 3.8 OH per nm² (a model of ruthenium's native oxide)", "note": "AlMe₃ → AlMe₂* + Me*. A path with no barrier was found. The face has rearranged under the bound molecule, in that 1 of its Ru–O bonds parted. The binding includes that, and no barrier to it was searched for. In r²SCAN+rVV10 the sizes of the face's moments grow by 3 μB in all under the bound molecule, and the binding includes that change. The search for poses also met a reacted state (AlMe₃ → AlCH₃* + C₂H₆*) at about -5.7 eV in r²SCAN+rVV10, below the bound molecule and every product on the surface that is given. No path to it is given, so the molecule may be held more firmly than these values and rates suggest."}, {"member": "amorphous Al₂O₃ with 7.2 OH per nm²", "note": "O–H* + AlMe₃ → O–AlMe₂* + CH₄. Another proposed path, which might be lower, came to nothing in DFT. One of the face's protons moved to, or well towards, another atom under the bound molecule. The binding includes that, and no barrier to it was searched for.", "r²SCAN+rVV10": -1.53, "rev-vdW-DF2": -1.31, "optB88-vdW": -1.48, "HSE06-D3(BJ)": -1.45, "ωB97M-V": -1.33}, {"member": "amorphous HfO₂ with 6.7 OH per nm²", "note": "O–H* + AlMe₃ → O–AlMe₂* + CH₄.", "r²SCAN+rVV10": -1.37, "rev-vdW-DF2": -1.14, "optB88-vdW": -1.22, "HSE06-D3(BJ)": -1.35, "ωB97M-V": -1.12}, {"member": "amorphous SiO₂ with 4.1 OH per nm²", "note": "O–H* + AlMe₃ → O–AlMe₂* + CH₄.", "r²SCAN+rVV10": -0.91, "rev-vdW-DF2": -0.79, "optB88-vdW": -0.94, "HSE06-D3(BJ)": -0.88, "ωB97M-V": -0.72}, {"member": "amorphous Si₃N₄ with 4.3 NH₂ and 4.3 NH per nm²", "note": "N–H* + AlMe₃ → N–AlMe₂* + CH₄.", "r²SCAN+rVV10": -0.65, "rev-vdW-DF2": -0.51, "optB88-vdW": -0.62, "HSE06-D3(BJ)": -0.69, "ωB97M-V": -0.46}, {"member": "bare Co(0001)", "note": "AlMe₃ → AlMe₂* + Me*. A path with no barrier was found. The bound molecule has a bond far longer than in the gas (Al–C, by 27%), so it's only loosely called whole. The search for poses also met a reacted state (AlMe₃ → AlCH₃* + CH₃* + CH₃*) at about -2.4 eV in r²SCAN+rVV10, below the bound molecule and every product on the surface that is given. No path to it is given, so the molecule may be held more firmly than these values and rates suggest."}, {"member": "bare Cu(111)", "note": "AlMe₃ → C₃H₈Al* + H*, by C–H scission. Another reaction is quicker, but mostly turns back (AlMe₃ → AlMe₂* + Me*).", "r²SCAN+rVV10": -0.09, "rev-vdW-DF2": 0.33, "optB88-vdW": 0.42}, {"member": "bare Mo(110)", "note": "AlMe₃ → C₃H₈Al* + H*, by C–H scission. Another proposed path, which might be lower, came to nothing in DFT. The search for poses also met a reacted state (AlMe₃ → AlCH₃* + CH₃* + CH₃*) at about -3.4 eV in r²SCAN+rVV10, below the bound molecule and every product on the surface that is given. No path to it is given, so the molecule may be held more firmly than these values and rates suggest.", "r²SCAN+rVV10": -1.63, "rev-vdW-DF2": -1.36, "optB88-vdW": -1.22}, {"member": "bare Ru(0001)", "note": "AlMe₃ → AlCH₃* + CH₃* + CH₃*, in which further bonds part too. A path with no barrier was found. Bonds other than its own changed too, and the energies include that."}, {"member": "bare TiN(100)", "note": "AlMe₃ → C₃H₈Al* + H*, by C–H scission, on the face's metal atoms. Another reaction is quicker, but mostly turns back (AlMe₃ → C₃H₈Al* + H*, by C–H scission, with the H going to the face's N).", "r²SCAN+rVV10": -0.26, "rev-vdW-DF2": 0.1, "optB88-vdW": -0.01}, {"member": "bare W(110)", "note": "AlMe₃ → AlMe₂* + Me*. A path with no barrier was found. In its product's settled form a further bond (Al–C) is 41% longer than in the gas, and so has all but parted."}, {"member": "methylated amorphous SiO₂ (a model of SiOCH), with 2.8 Si–CH₃ and 1.4 OH per nm²", "note": "O–H* + AlMe₃ → O–AlMe₂* + CH₄.", "r²SCAN+rVV10": -0.62, "rev-vdW-DF2": -0.51, "optB88-vdW": -0.66, "HSE06-D3(BJ)": -0.64, "ωB97M-V": -0.48}], "agreement": {"margin": 0.03, "all methods": {"on_each_member's_sign": {"agree": 8, "disagree": 2}, "on_each_pair's_order": {"agree": 39, "disagree": 4, "too_close_to_tell": 2}}, "rev-vdW-DF2 against r²SCAN+rVV10": {"on_each_member's_sign": {"agree": 8, "disagree": 2}, "on_each_pair's_order": {"agree": 42, "disagree": 0, "too_close_to_tell": 3}, "mean_difference": 0.229, "mean_absolute_difference_as_percent_of_the_mean_size": 24.2, "mean_absolute_difference_in_changes_between_members_as_percent_of_their_mean_size": 17.7}, "optB88-vdW against r²SCAN+rVV10": {"on_each_member's_sign": {"agree": 8, "disagree": 1, "too_close_to_tell": 1}, "on_each_pair's_order": {"agree": 40, "disagree": 2, "too_close_to_tell": 3}, "mean_difference": 0.149, "mean_absolute_difference_as_percent_of_the_mean_size": 17.2, "mean_absolute_difference_in_changes_between_members_as_percent_of_their_mean_size": 32.2}, "HSE06-D3(BJ) against r²SCAN+rVV10": {"on_each_member's_sign": {"agree": 6, "disagree": 0}, "on_each_pair's_order": {"agree": 13, "disagree": 0, "too_close_to_tell": 2}, "mean_difference": 0.0, "mean_absolute_difference_as_percent_of_the_mean_size": 4.3, "mean_absolute_difference_in_changes_between_members_as_percent_of_their_mean_size": 14.9}, "ωB97M-V against r²SCAN+rVV10": {"on_each_member's_sign": {"agree": 5, "disagree": 0}, "on_each_pair's_order": {"agree": 9, "disagree": 0, "too_close_to_tell": 1}, "mean_difference": 0.194, "mean_absolute_difference_as_percent_of_the_mean_size": 19.1, "mean_absolute_difference_in_changes_between_members_as_percent_of_their_mean_size": 9.1}}}, {"quantity": "the fastest reaction's barrier from the bound molecule, in eV", "methods_and_checks": ["Plane-wave PAW DFT on slabs in the DFT code. Learned potentials proposed the structures, r²SCAN+rVV10 converged them, and any other method is a single point on those. Energies have no zero-point terms. The fastest of the searched reactions is taken for each member, by transition-state theory at 250 °C and 10 Pa, so its sort can change along the series. No rate can exceed the gas's collisions with a site. A star marks what is bound to the surface, and an amorphous face is one small patch, whose sites may not be typical. A product can fall back until its by-product leaves, or until a further step uses it up, which is assumed to take a second. An H atom that splits off an arriving molecule on a metal is assumed not to return. This method's transition states missed our check against measurements: r²SCAN+rVV10 put 18 of 19, mostly of small molecules on silicon and metals, lower against the gas than experiments do, and was off by 0.38 eV on average (76% of their mean size, or 3.7 decades in a rate at 250 °C), and rev-vdW-DF2 by 0.30 eV (59%). A second check judged r²SCAN+rVV10's mean errors by pass marks that we fixed beforehand. Its measurements are mostly of small molecules, and its desorptions mostly of weakly bound ones, near 200 K. The 55 free-energy barriers to desorption from metals were 22% off, mostly too high, which passes, but is no better than guessing one value for all (rev-vdW-DF2 was 30% off, mostly too low, and misses). Without Au and Ag r²SCAN+rVV10's error is 32%, which would miss. The 31 on bare oxides and graphite were 18% off, which passes (rev-vdW-DF2 was 29% off, and misses). The 20 prefactors of desorption were 1.5 decades off, mostly too high, which only just passes, but is no better than guessing one value for all. The 16 free-energy barriers to a first reaction on metals were 26% off, mostly too low, which misses (rev-vdW-DF2 was 26% off, mostly too low, and misses). The 14 free-energy barriers to a layer's decomposition on metals were 51% off, mostly too high, which misses, and is no better than guessing one value for all (rev-vdW-DF2 was 50% off, and misses). The worst was four times too high, in a perfect layer that left its fragments no free site, and 3 more layers gave no value. The 10 chances that a precursor reacts at a collision were 4.2 decades off, too high in 8, which misses, and is no better than guessing one value for all (rev-vdW-DF2 was 4.0 decades off, too high in 8, and misses). About half of those references are our estimates from the dose that saturates a face, whereas the calculation is for its best site. The 12 chances that H₂ or CH₄ reacts at a collision with a metal were 1.6 decades off, too high in 12, which passes (rev-vdW-DF2 was 1.0 decades off, too high in 10, and passes). The 43 full layers' densities were 27% off, which misses. On metals the outcome was right for 42 of 43 molecules that react on heating, and 18 of 27 that leave whole, which misses. Another 5 of its slowest cases hadn't ended. No rate was checked for a precursor of Mo, Ru or Hf, on a native oxide, or for any precursor on a layer. These are calculated steps on ideal slabs, and no forecast of whether or where a film grows, even where the methods agree. A rule that we built on such steps called 22 of 50 published cases of selective deposition rightly (44%), where always saying “no selectivity” gets 25."], "members": [{"member": "Cu₂O(100) with 5.6 bridging OH per nm² (a model of copper's native oxide)", "note": "O–H* + AlMe₃ → O–AlMe₂* + CH₄.", "r²SCAN+rVV10": 0.52, "rev-vdW-DF2": 0.45, "optB88-vdW": 0.48, "HSE06-D3(BJ)": 0.52}, {"member": "TiN(111), with a full layer of O in the places of the next N, and H on one O in three", "note": "O–H* + AlMe₃ → O–AlMe₂* + CH₄. Our oxidised TiN ends in a closed, ordered layer, in which each O is bonded to three Ti, with no terminal OH or open Ti. In r²SCAN+rVV10 at 250 °C, eight inhibitors reacted 3 to 26 decades more slowly on it than on our amorphous TiO₂, so a real, disordered oxide on TiN may be far more reactive.", "r²SCAN+rVV10": 0.21, "rev-vdW-DF2": 0.18, "optB88-vdW": 0.2}, {"member": "amorphous Al₂O₃ with 7.2 OH per nm²", "note": "O–H* + AlMe₃ → O–AlMe₂* + CH₄. Another proposed path, which might be lower, came to nothing in DFT. One of the face's protons moved to, or well towards, another atom under the bound molecule. The binding includes that, and no barrier to it was searched for.", "r²SCAN+rVV10": 0.37, "rev-vdW-DF2": 0.29, "optB88-vdW": 0.31, "HSE06-D3(BJ)": 0.49, "ωB97M-V": 0.56}, {"member": "amorphous HfO₂ with 6.7 OH per nm²", "note": "O–H* + AlMe₃ → O–AlMe₂* + CH₄.", "r²SCAN+rVV10": 0.34, "rev-vdW-DF2": 0.23, "optB88-vdW": 0.36, "HSE06-D3(BJ)": 0.49, "ωB97M-V": 0.63}, {"member": "amorphous SiO₂ with 4.1 OH per nm²", "note": "O–H* + AlMe₃ → O–AlMe₂* + CH₄.", "r²SCAN+rVV10": 0.24, "rev-vdW-DF2": 0.16, "optB88-vdW": 0.15, "HSE06-D3(BJ)": 0.22, "ωB97M-V": 0.37}, {"member": "amorphous Si₃N₄ with 4.3 NH₂ and 4.3 NH per nm²", "note": "N–H* + AlMe₃ → N–AlMe₂* + CH₄.", "r²SCAN+rVV10": 1.0, "rev-vdW-DF2": 0.96, "optB88-vdW": 1.01, "HSE06-D3(BJ)": 1.1, "ωB97M-V": 1.2}, {"member": "bare Cu(111)", "note": "AlMe₃ → C₃H₈Al* + H*, by C–H scission. Another reaction is quicker, but mostly turns back (AlMe₃ → AlMe₂* + Me*).", "r²SCAN+rVV10": 1.01, "rev-vdW-DF2": 1.07, "optB88-vdW": 1.19}, {"member": "bare Mo(110)", "note": "AlMe₃ → C₃H₈Al* + H*, by C–H scission. Another proposed path, which might be lower, came to nothing in DFT. The search for poses also met a reacted state (AlMe₃ → AlCH₃* + CH₃* + CH₃*) at about -3.4 eV in r²SCAN+rVV10, below the bound molecule and every product on the surface that is given. No path to it is given, so the molecule may be held more firmly than these values and rates suggest.", "r²SCAN+rVV10": 0.53, "rev-vdW-DF2": 0.49, "optB88-vdW": 0.54}, {"member": "bare TiN(100)", "note": "AlMe₃ → C₃H₈Al* + H*, by C–H scission, on the face's metal atoms. Another reaction is quicker, but mostly turns back (AlMe₃ → C₃H₈Al* + H*, by C–H scission, with the H going to the face's N).", "r²SCAN+rVV10": 1.9, "rev-vdW-DF2": 1.9, "optB88-vdW": 1.89}, {"member": "methylated amorphous SiO₂ (a model of SiOCH), with 2.8 Si–CH₃ and 1.4 OH per nm²", "note": "O–H* + AlMe₃ → O–AlMe₂* + CH₄.", "r²SCAN+rVV10": 0.4, "rev-vdW-DF2": 0.35, "optB88-vdW": 0.37, "HSE06-D3(BJ)": 0.39, "ωB97M-V": 0.53}], "agreement": {"margin": 0.03, "all methods": {"on_each_member's_sign": {"agree": 10, "disagree": 0}, "on_each_pair's_order": {"agree": 37, "disagree": 3, "too_close_to_tell": 5}}, "rev-vdW-DF2 against r²SCAN+rVV10": {"on_each_member's_sign": {"agree": 10, "disagree": 0}, "on_each_pair's_order": {"agree": 40, "disagree": 0, "too_close_to_tell": 5}, "mean_difference": -0.044, "mean_absolute_difference_as_percent_of_the_mean_size": 8.6, "mean_absolute_difference_in_changes_between_members_as_percent_of_their_mean_size": 10.0}, "optB88-vdW against r²SCAN+rVV10": {"on_each_member's_sign": {"agree": 10, "disagree": 0}, "on_each_pair's_order": {"agree": 39, "disagree": 0, "too_close_to_tell": 6}, "mean_difference": -0.002, "mean_absolute_difference_as_percent_of_the_mean_size": 7.1, "mean_absolute_difference_in_changes_between_members_as_percent_of_their_mean_size": 13.7}, "HSE06-D3(BJ) against r²SCAN+rVV10": {"on_each_member's_sign": {"agree": 6, "disagree": 0}, "on_each_pair's_order": {"agree": 10, "disagree": 1, "too_close_to_tell": 4}, "mean_difference": 0.0567, "mean_absolute_difference_as_percent_of_the_mean_size": 13.9, "mean_absolute_difference_in_changes_between_members_as_percent_of_their_mean_size": 30.7}, "ωB97M-V against r²SCAN+rVV10": {"on_each_member's_sign": {"agree": 5, "disagree": 0}, "on_each_pair's_order": {"agree": 7, "disagree": 1, "too_close_to_tell": 2}, "mean_difference": 0.188, "mean_absolute_difference_as_percent_of_the_mean_size": 40.0, "mean_absolute_difference_in_changes_between_members_as_percent_of_their_mean_size": 24.7}}}, {"quantity": "the fastest reaction's effective free-energy barrier G at 250 °C and 10 Pa, in eV, such that its rate for a site is (kT/h) exp(−G/kT)", "methods_and_checks": ["Plane-wave PAW DFT on slabs in the DFT code. Learned potentials proposed the structures, r²SCAN+rVV10 converged them, and any other method is a single point on those. Energies have no zero-point terms. The fastest of the searched reactions is taken for each member, by transition-state theory at 250 °C and 10 Pa, so its sort can change along the series. No rate can exceed the gas's collisions with a site. A star marks what is bound to the surface, and an amorphous face is one small patch, whose sites may not be typical. A product can fall back until its by-product leaves, or until a further step uses it up, which is assumed to take a second. An H atom that splits off an arriving molecule on a metal is assumed not to return. This method's transition states missed our check against measurements: r²SCAN+rVV10 put 18 of 19, mostly of small molecules on silicon and metals, lower against the gas than experiments do, and was off by 0.38 eV on average (76% of their mean size, or 3.7 decades in a rate at 250 °C), and rev-vdW-DF2 by 0.30 eV (59%). A second check judged r²SCAN+rVV10's mean errors by pass marks that we fixed beforehand. Its measurements are mostly of small molecules, and its desorptions mostly of weakly bound ones, near 200 K. The 55 free-energy barriers to desorption from metals were 22% off, mostly too high, which passes, but is no better than guessing one value for all (rev-vdW-DF2 was 30% off, mostly too low, and misses). Without Au and Ag r²SCAN+rVV10's error is 32%, which would miss. The 31 on bare oxides and graphite were 18% off, which passes (rev-vdW-DF2 was 29% off, and misses). The 20 prefactors of desorption were 1.5 decades off, mostly too high, which only just passes, but is no better than guessing one value for all. The 16 free-energy barriers to a first reaction on metals were 26% off, mostly too low, which misses (rev-vdW-DF2 was 26% off, mostly too low, and misses). The 14 free-energy barriers to a layer's decomposition on metals were 51% off, mostly too high, which misses, and is no better than guessing one value for all (rev-vdW-DF2 was 50% off, and misses). The worst was four times too high, in a perfect layer that left its fragments no free site, and 3 more layers gave no value. The 10 chances that a precursor reacts at a collision were 4.2 decades off, too high in 8, which misses, and is no better than guessing one value for all (rev-vdW-DF2 was 4.0 decades off, too high in 8, and misses). About half of those references are our estimates from the dose that saturates a face, whereas the calculation is for its best site. The 12 chances that H₂ or CH₄ reacts at a collision with a metal were 1.6 decades off, too high in 12, which passes (rev-vdW-DF2 was 1.0 decades off, too high in 10, and passes). The 43 full layers' densities were 27% off, which misses. On metals the outcome was right for 42 of 43 molecules that react on heating, and 18 of 27 that leave whole, which misses. Another 5 of its slowest cases hadn't ended. No rate was checked for a precursor of Mo, Ru or Hf, on a native oxide, or for any precursor on a layer. These are calculated steps on ideal slabs, and no forecast of whether or where a film grows, even where the methods agree. A rule that we built on such steps called 22 of 50 published cases of selective deposition rightly (44%), where always saying “no selectivity” gets 25."], "members": [{"member": "Cu₂O(100) with 5.6 bridging OH per nm² (a model of copper's native oxide)", "note": "O–H* + AlMe₃ → O–AlMe₂* + CH₄. In r²SCAN+rVV10 that rate is 10^4.4 s⁻¹.", "r²SCAN+rVV10": 0.89, "rev-vdW-DF2": 0.89, "optB88-vdW": 0.89, "HSE06-D3(BJ)": 0.89}, {"member": "TiN(111), with a full layer of O in the places of the next N, and H on one O in three", "note": "O–H* + AlMe₃ → O–AlMe₂* + CH₄. In r²SCAN+rVV10 that rate is 10^4.4 s⁻¹. Our oxidised TiN ends in a closed, ordered layer, in which each O is bonded to three Ti, with no terminal OH or open Ti. In r²SCAN+rVV10 at 250 °C, eight inhibitors reacted 3 to 26 decades more slowly on it than on our amorphous TiO₂, so a real, disordered oxide on TiN may be far more reactive.", "r²SCAN+rVV10": 0.89, "rev-vdW-DF2": 0.89, "optB88-vdW": 0.89}, {"member": "a disordered RuO₂ layer on Ru(0001), with 3.8 OH per nm² (a model of ruthenium's native oxide)", "note": "AlMe₃ → AlMe₂* + Me*. A path with no barrier was found. In r²SCAN+rVV10 that rate is 10^4.4 s⁻¹. Even unreacted, the molecule stays bound for over a second. The face has rearranged under the bound molecule, in that 1 of its Ru–O bonds parted. The binding includes that, and no barrier to it was searched for. In r²SCAN+rVV10 the sizes of the face's moments grow by 3 μB in all under the bound molecule, and the binding includes that change. The search for poses also met a reacted state (AlMe₃ → AlCH₃* + C₂H₆*) at about -5.7 eV in r²SCAN+rVV10, below the bound molecule and every product on the surface that is given. No path to it is given, so the molecule may be held more firmly than these values and rates suggest.", "r²SCAN+rVV10": 0.89, "rev-vdW-DF2": 0.97, "optB88-vdW": 0.9}, {"member": "amorphous Al₂O₃ with 7.2 OH per nm²", "note": "O–H* + AlMe₃ → O–AlMe₂* + CH₄. Another proposed path, which might be lower, came to nothing in DFT. In r²SCAN+rVV10 that rate is 10^4.4 s⁻¹. One of the face's protons moved to, or well towards, another atom under the bound molecule. The binding includes that, and no barrier to it was searched for.", "r²SCAN+rVV10": 0.89, "rev-vdW-DF2": 0.89, "optB88-vdW": 0.89, "HSE06-D3(BJ)": 0.89, "ωB97M-V": 0.89}, {"member": "amorphous HfO₂ with 6.7 OH per nm²", "note": "O–H* + AlMe₃ → O–AlMe₂* + CH₄. In r²SCAN+rVV10 that rate is 10^4.4 s⁻¹.", "r²SCAN+rVV10": 0.89, "rev-vdW-DF2": 0.89, "optB88-vdW": 0.89, "HSE06-D3(BJ)": 0.89, "ωB97M-V": 0.89}, {"member": "amorphous SiO₂ with 4.1 OH per nm²", "note": "O–H* + AlMe₃ → O–AlMe₂* + CH₄. In r²SCAN+rVV10 that rate is 10^4.4 s⁻¹.", "r²SCAN+rVV10": 0.89, "rev-vdW-DF2": 0.89, "optB88-vdW": 0.89, "HSE06-D3(BJ)": 0.89, "ωB97M-V": 0.89}, {"member": "amorphous Si₃N₄ with 4.3 NH₂ and 4.3 NH per nm²", "note": "N–H* + AlMe₃ → N–AlMe₂* + CH₄. In r²SCAN+rVV10 that rate is 10^3.7 s⁻¹.", "r²SCAN+rVV10": 0.97, "rev-vdW-DF2": 1.06, "optB88-vdW": 0.99, "HSE06-D3(BJ)": 1.05, "ωB97M-V": 1.16}, {"member": "bare Co(0001)", "note": "AlMe₃ → AlMe₂* + Me*. A path with no barrier was found. In r²SCAN+rVV10 that rate is 10^4.3 s⁻¹. The bound molecule has a bond far longer than in the gas (Al–C, by 27%), so it's only loosely called whole. The search for poses also met a reacted state (AlMe₃ → AlCH₃* + CH₃* + CH₃*) at about -2.4 eV in r²SCAN+rVV10, below the bound molecule and every product on the surface that is given. No path to it is given, so the molecule may be held more firmly than these values and rates suggest.", "r²SCAN+rVV10": 0.9, "rev-vdW-DF2": 1.13, "optB88-vdW": 1.2}, {"member": "bare Cu(111)", "note": "AlMe₃ → C₃H₈Al* + H*, by C–H scission. Another reaction is quicker, but mostly turns back (AlMe₃ → AlMe₂* + Me*). No value is given, since a reaction is crossed far faster than any lasts, so that the rate would rest on what happens next."}, {"member": "bare Mo(110)", "note": "AlMe₃ → C₃H₈Al* + H*, by C–H scission. Another proposed path, which might be lower, came to nothing in DFT. In r²SCAN+rVV10 that rate is 10^4.4 s⁻¹. Even unreacted, the molecule stays bound for over a second. The search for poses also met a reacted state (AlMe₃ → AlCH₃* + CH₃* + CH₃*) at about -3.4 eV in r²SCAN+rVV10, below the bound molecule and every product on the surface that is given. No path to it is given, so the molecule may be held more firmly than these values and rates suggest.", "r²SCAN+rVV10": 0.89, "rev-vdW-DF2": 0.89, "optB88-vdW": 0.89}, {"member": "bare Ru(0001)", "note": "AlMe₃ → AlCH₃* + CH₃* + CH₃*, in which further bonds part too. A path with no barrier was found. Bonds other than its own changed too, and the energies include that. In r²SCAN+rVV10 that rate is 10^4.4 s⁻¹. Even unreacted, the molecule stays bound for over a second.", "r²SCAN+rVV10": 0.89, "rev-vdW-DF2": 0.89, "optB88-vdW": 0.89}, {"member": "bare TiN(100)", "note": "AlMe₃ → C₃H₈Al* + H*, by C–H scission, on the face's metal atoms. Another reaction is quicker, but mostly turns back (AlMe₃ → C₃H₈Al* + H*, by C–H scission, with the H going to the face's N). No value is given, since a reaction is crossed far faster than any lasts, so that the rate would rest on what happens next. Even unreacted, the molecule stays bound for over a second."}, {"member": "bare W(110)", "note": "AlMe₃ → AlMe₂* + Me*. A path with no barrier was found. In its product's settled form a further bond (Al–C) is 41% longer than in the gas, and so has all but parted. In r²SCAN+rVV10 that rate is 10^4.4 s⁻¹. Even unreacted, the molecule stays bound for over a second.", "r²SCAN+rVV10": 0.89, "rev-vdW-DF2": 0.89, "optB88-vdW": 0.89}, {"member": "methylated amorphous SiO₂ (a model of SiOCH), with 2.8 Si–CH₃ and 1.4 OH per nm²", "note": "O–H* + AlMe₃ → O–AlMe₂* + CH₄. In r²SCAN+rVV10 that rate is 10^4.3 s⁻¹.", "r²SCAN+rVV10": 0.9, "rev-vdW-DF2": 0.95, "optB88-vdW": 0.9, "HSE06-D3(BJ)": 0.9, "ωB97M-V": 0.98}], "agreement": {"margin": 0.05, "all methods": {"on_each_member's_sign": {"agree": 12, "disagree": 0}, "on_each_pair's_order": {"agree": 10, "disagree": 1, "too_close_to_tell": 55}}, "rev-vdW-DF2 against r²SCAN+rVV10": {"on_each_member's_sign": {"agree": 12, "disagree": 0}, "on_each_pair's_order": {"agree": 10, "disagree": 1, "too_close_to_tell": 55}, "mean_difference": 0.0375, "mean_absolute_difference_as_percent_of_the_mean_size": 4.2, "mean_absolute_difference_in_changes_between_members_as_percent_of_their_mean_size": null}, "optB88-vdW against r²SCAN+rVV10": {"on_each_member's_sign": {"agree": 12, "disagree": 0}, "on_each_pair's_order": {"agree": 10, "disagree": 1, "too_close_to_tell": 55}, "mean_difference": 0.0275, "mean_absolute_difference_as_percent_of_the_mean_size": 3.1, "mean_absolute_difference_in_changes_between_members_as_percent_of_their_mean_size": null}, "HSE06-D3(BJ) against r²SCAN+rVV10": {"on_each_member's_sign": {"agree": 6, "disagree": 0}, "on_each_pair's_order": {"agree": 5, "disagree": 0, "too_close_to_tell": 10}, "mean_difference": 0.0133, "mean_absolute_difference_as_percent_of_the_mean_size": 1.5, "mean_absolute_difference_in_changes_between_members_as_percent_of_their_mean_size": null}, "ωB97M-V against r²SCAN+rVV10": {"on_each_member's_sign": {"agree": 5, "disagree": 0}, "on_each_pair's_order": {"agree": 4, "disagree": 0, "too_close_to_tell": 6}, "mean_difference": 0.054, "mean_absolute_difference_as_percent_of_the_mean_size": 5.9, "mean_absolute_difference_in_changes_between_members_as_percent_of_their_mean_size": null}}}]}